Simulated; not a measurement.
{"formula": "BaAgN", "space_group": "C2/m", "property": "electric field gradients and quadrupole couplings", "method": {"name": "r²SCAN+rVV10", "program": "dft", "known_error": "In our tests on 74 crystals, 83 quadrupole couplings of various elements lay typically 10% from the measured ones, and within 25% four times in five, though small ones can be far off."}, "notes": ["The gradients are for atoms at rest. Vzz is the tensor's principal value of largest size. A coupling is the size of eQVzz/h, for the isotope's tabulated quadrupole moment Q (Stone, IAEA, INDC(NDS)-0833, 2021)."], "caution": "Some of these results are doubtful; see the notes after them.", "structure": {"cell": {"a": 8.112, "b": 4.486, "c": 7.967, "beta": 105.46}, "sites": [["Ag", "4i", 0.1612, 0, -0.0097], ["Ba", "4i", 0.4128, 0, 0.6932], ["N", "4i", 0.0781, 0, 0.5387]], "relaxed_in": "r²SCAN+rVV10", "starting_structure": "a calculated one from the Alexandria database"}, "values": {"sites": {"Ag": {"Vzz_1e21_V_per_m2": 11.3, "asymmetry": 0.1}, "Ba": {"Vzz_1e21_V_per_m2": -10.3, "asymmetry": 0.52, "isotope": "137Ba", "quadrupole_coupling_size_MHz": 58.8, "highest_NQR_line_MHz": 30.7}, "N": {"Vzz_1e21_V_per_m2": 1.14, "asymmetry": 0.58, "Vzz_axis": "at 81° to its shortest bond (to N)", "isotope": "14N", "quadrupole_coupling_size_MHz": 0.562, "highest_NQR_line_MHz": 0.504}}}, "ground_state": {"method": "r²SCAN+rVV10", "program": "dft", "energy_above_hull_meV_per_atom": 69, "magnetic_order": "none"}, "notes_on_the_results": {"notes": ["By Löwdin's projections, N's p orbital along the axis of Vzz holds 1.27 electrons, and the two across it 1.25 each on average. These counts move charge from anions to cations, so they compare only between sites with like neighbours, and to about 0.03 electron. In our tests an imbalance of under 0.2 electron followed the gradient poorly.", "At Ag and Ba, a coarser mesh of k-points may change the gradient by up to a quarter, or by 0.04 × 10²¹ V/m² where it is small."]}, "run_times": {"this_property": ["r²SCAN+rVV10 single point with electric field gradients, 2 runs (6 atoms): 14 s (1,372 k-points) and 25 s (2,916 k-points) on 16 vCPUs (AMD EPYC).", "r²SCAN+rVV10 single point (6 atoms, 675 k-points, spin-polarised): 2.7 min on 16 vCPUs (AMD EPYC).", "Together these used 53 vCPU-minutes."]}}